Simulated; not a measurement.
{"formula": "La2MgNiO6", "space_group": "R-3", "property": "point defect", "of": {"defect": "Zr on La's site"}, "method": {"name": "r²SCAN supercell at one k-point, searched from several starting structures in PBEsol, relaxed in VASP, given its energies by single points in our DFT code, corrected for its size, and set against HSE06's band edges", "program": "VASP 6.6.1 for the supercells' structures, with our DFT code for their energies, our DFT code for the band edges and the permittivity, and pydefect 0.10.1 for the correction", "known_error": "Twenty donors' levels were 0.15 eV from measured ones on average, but the seven deeper than 0.1 eV were 0.4 off and the worst 1.4; formation energies were 0.5 eV off for Schottky and Frenkel pairs, nearly all in halides, and a like calculation of neutral oxygen vacancies was 0.8 eV off. All those tests but the oxygen vacancies' had VASP's energies for the supercells, and not our DFT code's. The cells weren't relaxed again in our DFT code, which would usually change the energies only slightly. A capture's relaxation and emission peak are more sensitive to that."}, "notes": ["Charges from +1 to −1 were calculated, in a supercell of 80 atoms whose images lie 10.8 Å apart. There, at one mean-value k-point, away from Γ, VASP relaxed eleven defect structures with PBEsol, and then, with r²SCAN, the best at each charge that the defect held. A relaxation stops, often at its first step in the second functional, once it is predicted to gain under 4 meV more in the first or 8 meV in the second, and that gain is counted. One that runs out of steps may have up to 50 meV left. The size correction (after Kumagai and Oba) uses a static permittivity of 22 to 27 by axis.", "O₂ is taken as no richer than at 1000 K and 1 bar, and all else is at 0 K.", "Only the nearest neighbours are listed, so longer bonds may be left out. The host's Ni may turn high-spin beside a defect, which wasn't sought, so lower states may have been missed. In such a compound of Ni, HSE06's gap may be too wide as well as too narrow, and the levels' depths err with it. The edges' error also passes into the formation energies of charged states, and of those with a shallow or localised carrier.", "The remaining notes are on the crystal's structure and ground state.", "The gap in r²SCAN is typically 20 to 30% too narrow, by our tests."], "caution": "Some of these results are doubtful; see the notes after them.", "values": {"host_band_gap_eV": 2.67, "stable_charges": [1, 0], "further_charges_may_be_stable": true, "transition_levels": [{"charges": "+1/0", "above_valence_band_eV": 2.02, "below_conduction_band_eV": 0.65, "kind": "electron localised at the defect"}], "formation_energy_with_fermi_level_at_valence_band_top_eV": {"+1": 0.47, "0": 2.49}, "formation_energy_with_fermi_level_in_mid_gap_eV": 1.81, "growth_for_these_energies": {"favours_the_defect": "most", "chemical_potentials_from_elements_at_0_K_eV": {"Zr": -9.38, "La": -7.67}, "in_equilibrium_with": ["O₂ gas at 1000 K and 1 bar", "solid MgO from the Materials Project", "solid LaNiO₃ from the Materials Project", "solid La₂Zr₂O₇ from the Materials Project"]}, "unpaired_electrons": {"+1": 0, "0": 1}, "capture_of_a_carrier": {"charge_before": 0, "captures": "hole", "zero_phonon_line_eV": 2.02, "relaxation_energy_eV": 0.62, "mean_phonon_energy_meV": 57, "huang_rhys_factor": 11.0, "classical_barrier_to_nonradiative_capture_eV": 0.79, "emission_peak_if_radiative_eV": 1.4, "emission_width_at_300_K_eV": 0.5}}, "structure": {"cell": {"a": 5.474, "c": 13.174}, "sites": [["La", "6c", 0, 0, 0.2508], ["Mg", "3a", 0, 0, 0], ["Ni", "3b", 0, 0, 0.5], ["O", "18f", 0.0152, 0.4572, 0.2475]], "relaxed_in": "r²SCAN", "starting_structure": "a calculated one from the Materials Project"}, "ground_state": {"method": "r²SCAN", "program": "our DFT code", "energy_above_hull_meV_per_atom": 0, "magnetic_order": "none"}, "notes_on_the_results": {"notes": ["Aligned by the mean electrostatic potential, HSE06's valence-band top lies 0.65 eV below r²SCAN's, and its conduction-band bottom 0.47 eV above r²SCAN's, whose gap is 1.55 eV with the supercell's settings. Unless it is said below, a deep level stays put while those edges move, so its depth changes by that edge's shift.", "The formation energies and levels are from single points in our DFT code with r²SCAN, at the same k-point, on the structures that VASP relaxed: the perfect cell's and the defect's at charges of +1 and 0, and also as the trapped electron distorts it. The elements' energies are our DFT code's too, as the chemical potentials are. The structures, the spins, the orbitals that decide which states count and the relaxation that follows a capture are VASP's. So are r²SCAN's own gap and band edges above, and the energy by which the perfect crystal traps a carrier, which therefore compares only roughly with the energies here.", "At the level (+1/0) the electron is localised on a single Ni (one with 6 O neighbours). Its energy is taken from the orbital that it fills, in the distorted cell with that orbital empty, since r²SCAN would spread it out, and moves with the conduction-band bottom from r²SCAN to HSE06. It isn't known whether the defect can turn negative, since no starting structure put a second electron into the first one's distortion.", "At a charge of +1, it has 7 O at 2.18 to 2.67 Å, where La had 9 O at 2.46 to 2.74 Å (of which 2 O are now 3.22 to 3.33 Å away), and lies 0.3 Å off the site. At a charge of 0 the defect has the localised electron. 52% of its orbital is on one Ni, with 24% in all on two O nearby. The Ni's 6 bonds to O, of 1.85 to 1.92 Å, change by between −0.01 and +0.14 Å.", "At a charge of 0 the defect can capture a hole from the valence-band top, which frees 2.02 eV. The atoms then move, by 1.9 amu^½ Å in mass-weighted distance, and give 0.62 eV to phonons, so the emission peaks at 1.40 eV. Of that relaxation, 0.23 eV is the correction for the cell's size, mostly for the ions' polarisation beyond it. The motion and its forces are only those within the cell. By the forces that set off that motion, the phonons' mean energy is 57 meV, and so the Huang–Rhys factor is 11. That makes the band 0.44 eV wide at half its height in the cold, and 0.50 eV at 300 K. The two states' parabolas cross 0.79 eV up, which is the classical barrier to capture without light. Any error in HSE06's gap passes into these energies. Stiff modes rule the phonons' mean energy, so the Huang–Rhys factor is a lower bound. This isn't the light of a transition within Zr's own d or f shells, which wasn't calculated. In our tests in GaN, this method's emission peaks were 0.15 to 0.9 eV too low.", "Where Zr has a partly filled d or f shell, its levels are less sure, since r²SCAN misplaces such a shell. At a charge of −1 the extra electrons spread widely from each of the search's usual starting structures that settled in PBEsol, whose conduction band lies too low. So four distorted starting structures were relaxed again at a k-point where that band lies 0.14 eV higher. None gave a settled structure with those electrons localised in the gap. A DX centre isn't ruled out.", "By this method an electron also traps itself in the perfect crystal, by 0.24 eV, so no more than the rest of its depth binds it to the defect."]}, "run_times": {"this_property": ["Our DFT code, r²SCAN single point (10 atoms, 98 k-points): 15 s on 4 vCPUs (Intel Xeon).", "Our DFT code, HSE06 single point with band energies (10 atoms, 98 k-points, bands at 1 k-point): 42 s on 16 vCPUs (Intel Xeon).", "Our DFT code, r²SCAN single point with band energies (10 atoms, 162 k-points, bands at 4 k-points): 8 s on 4 vCPUs (Intel Xeon).", "Our DFT code, r²SCAN DFPT Γ-point phonons, permittivity and Born charges with their ground state (10 atoms, 5×5×5 k-mesh, further k-points of its own for the field's response): 14 s on 16 vCPUs (AMD EPYC).", "pydefect, finite-size charge corrections, 19 runs: 2 to 4 s each on 4 vCPUs, summing to 51 s.", "Our DFT code, r²SCAN single point, 4 runs (80 atoms, 1 k-point): from 17 s (charged cell) to 57 s on 4 vCPUs (Intel Xeon), summing to 2.2 min.", "Our DFT code, r²SCAN single point with band energies (10 atoms, 162 k-points, bands at 18 k-points): 6 s on 4 vCPUs (Intel Xeon).", "Its runs, timed or not, include those on the perfect crystal, and any on an element, but not those behind its hull of competing phases."]}}